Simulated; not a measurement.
{"formula": "YbPd", "space_group": "Pnma", "property": "electric field gradients and quadrupole couplings", "method": {"name": "r²SCAN", "program": "our DFT code", "known_error": "In our tests on 74 crystals, none a known magnet or with a U, 83 quadrupole couplings lay typically 10% from the measured ones, but small ones can be far off, and in four salts with nearly degenerate d orbitals Fe's Mössbauer splittings were mostly 1.6 to 3 times too large."}, "notes": ["The gradients are for atoms at rest. Vzz is the tensor's principal value of largest size. A coupling is the size of eQVzz/h, for the isotope's tabulated quadrupole moment Q (Stone, IAEA, INDC(NDS)-0833, 2021).", "Spin–orbit coupling is left out, which can move the gradients at and beside Yb. In our tests it moved some heavy elements' by next to nothing, and Bi's in Bi₂Se₃ by over half.", "The gradient at Pd is what is left of large parts that cancel. In our repeats of gradients over 0.3 × 10²¹ V/m² that passed our other checks, our DFT code's and VASP's sizes differed by over a quarter at 3 of 36 sites of Pd and 12 of 55 of Pt.", "The gradients are those of the magnetic state, whose order, uneven filling of the orbitals or slight distortion can give a site a gradient or an asymmetry that the structure's symmetry forbids. Where it makes a site's atoms differ, the largest is given. An NQR line leaves out the hyperfine field of that order, which would split it.", "The remaining notes are on the crystal's structure and ground state.", "r²SCAN binds trivalent Yb too weakly, by about 0.6 eV for each Yb atom beyond its usual error, and divalent YbCl₂ by 0.4, in our tests against measurement. It also puts Yb's filled 4f levels too high, which narrows the gap of a compound of divalent Yb or closes it."], "caution": "Some of these results are doubtful; see the notes after them.", "structure": {"cell": {"a": 7.146, "b": 4.365, "c": 5.658}, "sites": [["Yb", "4c", 0.1812, 0.25, 0.1382], ["Pd", "4c", 0.0392, 0.25, 0.6485]], "relaxed_in": "r²SCAN", "starting_structure": "a calculated one from the Materials Project"}, "values": {"sites": {"Yb": {"Vzz_1e21_V_per_m2": null}, "Pd": {"Vzz_1e21_V_per_m2": 4.66, "asymmetry": 0.28, "Vzz_axis": "at 89° to its shortest bond (to Pd)", "isotope": "105Pd", "quadrupole_coupling_size_MHz": 74.4, "highest_NQR_line_MHz": 22.0}}}, "ground_state": {"method": "r²SCAN", "program": "our DFT code", "energy_above_hull_meV_per_atom": 0, "magnetic_order": "antiferromagnetic", "kind_of_order_is_decided_in_this_method": false}, "notes_on_the_results": {"notes": ["In 10²¹ V/m², Vzz comes out as −6.07 (asymmetry 0.87) at Yb. That isn't given as a value, since the f shell may be partly filled, and this calculation can't be relied on for which of its orbitals are filled.", "By Löwdin's projections, Pd's d orbitals hold 9.38 electrons, and dxy + dx²−y² − (dxz + dyz)/2 − dz² is −0.02, with z along the axis of Vzz. These counts move charge from anions to cations, so they compare only between sites with like neighbours, and to about 0.03 electron. A positive imbalance makes Vzz more positive, but uneven p orbitals, which aren't counted, often outweigh it.", "Where the asymmetry is near 1, Vzz's sign and axis say little.", "The remaining notes are on the crystal's structure and ground state.", "The magnetic order is undecided, since the lowest states are too close to rank with confidence. DFT often gives a metal weak moments that the real one lacks, so this one's may not be real.", "Spin–orbit coupling takes the ground state's density of states at the Fermi level from 2.11 to 4.19 per eV per atom. So large a change may come from a sharp peak, and is then unreliable.", "Spin–orbit coupling takes the ground state's largest spin moment from 0.31 to 0.19 μB."]}, "run_times": {"this_property": ["Our DFT code, r²SCAN single point with electric field gradients, 2 runs (16 atoms, spin-polarised): 3.5 min (240 k-points) and 6.8 min (576 k-points) on 16 vCPUs (AMD EPYC).", "Our DFT code, r²SCAN single point (16 atoms, 240 k-points, spin-polarised): 5.2 min on 16 vCPUs (AMD EPYC).", "Together these used 4.2 vCPU-hours."]}}